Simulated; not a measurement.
{"step": "Ta(CH3O)2(NH2)* → Ta(CH3OH)(CH3O)(NH)*", "face": "ε-TaN(10-11)", "about": "Part of a network of reactions for the thermal atomic layer deposition of TaN on itself. The slab was cut from the crystal at rev-vdW-DF2's lattice (a = 5.210, c = 2.913 Å), and is 9.2 Å thick, with its lowest 58% of atoms held and N outermost. In rev-vdW-DF2 it had the lowest surface energy of 12 endings with the film's own formula, of 4 low-index faces that aren't polar, each in its smallest cell. In rev-vdW-DF2's tests of this slab with Cl, CO and an adatom, a finer k-mesh than the energies' moved an energy of adsorption by up to 0.02 eV (0.7%), a wider cell (where the site was the same) by 0.006 eV (0.3%), and more held layers by 0.03 eV (1.1%), where the percentages are of those energies' mean size. Vibrations are taken on a rigid slab, so by the reduced mass the stretch of a bond to one of its N, other than H's, can be a quarter or more too low. The film is taken to be this form of the crystal, though it may grow in another, or be amorphous.", "method": "Plane-wave PAW DFT in our DFT code. rev-vdW-DF2 made the structures and vibrations, from starts that learned potentials proposed, and r²SCAN+rVV10, optB88-vdW and RPBE are single points on those structures. optB88-vdW is close kin to rev-vdW-DF2, so their agreement shows little, and RPBE has no dispersion, so it binds large fragments too weakly. A star marks what is adsorbed. Each fragment is alone in its cell on a clean face, where a film that grows is crowded and rough. Energies are electronic, with no zero-point energy unless they say so. The slab is Ta48N48, with its lowest 56 atoms held, in a cell of 1.12 nm² by 27.5 Å, with a dipole correction. Its k-mesh is 2×2 shifted for structures and 3×3 shifted for energies, which are extrapolated from a Gaussian smearing of 0.2 eV. Each energy had a search for lower electronic states. rev-vdW-DF2's also tested for a magnet, and the other methods have spin only where it found one. Wavenumbers are with the slab held still, so by the reduced mass the stretch of a bond to one of its atoms is too low, by up to about half where that atom is much the lighter. Reactants and products are each at their lowest found, and apart, from runs that aren't among those timed here. Atoms count as bonded within 1.22 times the sum of their covalent radii plus 0.1 Å, and hollows of different stacking aren't told apart.", "search": "The learned potential PET-MAD began 18 scans and 40 guesses with the bonds half made, and refined the lowest, which it also tried at 24 other places. Another learned potential climbed from 32 copies of the lowest tops. DFT tried 3 of the lowest paths, and a lower one may exist. Moves between sites and conformers are taken to be faster than the step. One calculator jumped between all these structures, which is the likely cause of any warning on its trajectory's energy.", "known_errors": ["Against 15 barriers of small molecules on Ru, Rh, Ir and NiAl, derived from measurements (three are those of functionals that match molecular beams, one of them RPBE), the mean absolute error was 0.41 eV (46% of the mean size) in rev-vdW-DF2, 0.50 (55%) in r²SCAN+rVV10, 0.35 (39%) in optB88-vdW and 0.16 (18%) in RPBE. On average rev-vdW-DF2 put the 7 from the gas 0.56 eV (77%) too low, the 5 splittings on the surface 0.29 eV (31%) too low and the 3 recombinations 0.28 eV (22%) too high. In rev-vdW-DF2, 29 differences between them of over 0.2 eV (0.87 on average) were 58% off, and 86% had the right sign. So rev-vdW-DF2 missed our pass mark (0.2 eV and 25%, with differences under 50% off and 85% right in sign). RPBE met it. Trends between faces are barely tested. No measured case had a halogen, a precursor or a large ligand, or was on Mo or a silicide.", "In all 26 whole reactions that were checked against tabulated enthalpies (of metal halides, carbonyls and RuO₄), all four methods put the way from the gaseous precursor to the film too far uphill, by a mean 1.6 to 1.9 eV a molecule (47% to 57% of the mean size). Their spread doesn't show this error, and how it's shared among the steps is unknown.", "A random 162 steps were searched again on PET-MAD alone, about three times as hard and from another seed. In rev-vdW-DF2 its top was over 0.1 eV lower (about 14% of a typical barrier) in 24, and that much higher in 11. Only 10 of the lower ones were converged saddles that lead to the products, and those were at most 0.5 eV lower.", "As a test of the program alone, VASP made r²SCAN+rVV10 single points on the same structures for 1099 steps of smaller fragments without spin. Its barriers differed from our DFT code's by a mean 0.004 eV (0.6% of their mean size), and by at most 0.03."], "outcome": "The top is a saddle that was converged on DFT's forces, with a negative curvature along its mode. DFT relaxations from its two sides gave the structures before and after it. Those could stop at 0.05 eV/Å, so either may be a shelf and no true minimum.", "top_above_the_reactants_eV": {"rev-vdW-DF2": 1.34, "r²SCAN+rVV10": 1.5, "optB88-vdW": 1.41, "RPBE": 1.53, "range": "0.19 eV, 13% of their mean size (0.16 eV without RPBE)"}, "reaction_energy_eV": {"rev-vdW-DF2": 0.81, "r²SCAN+rVV10": 0.85, "optB88-vdW": 0.79, "RPBE": 1.01, "range": "0.22 eV, 25% of their mean size (0.06 eV without RPBE)", "signs": "agree"}, "rates": {"about": "By transition-state theory, at kT/h over the highest in free energy of the top and the two sides, with no tunnelling, diffusion or count of equivalent paths. Where two fragments meet, a constant is per site, and is to be multiplied by both coverages. The adsorbate's atoms vibrate harmonically on a rigid slab, with imaginary modes and those under 50 cm⁻¹ raised to that, which understates the entropy of what is loosely bound.", "°C": [200, 300, 400], "forward": {"rev-vdW-DF2_zero_point_change_to_the_top_eV": -0.14, "rev-vdW-DF2_prefactor_over_the_top_at_300_°C_per_s": "3.2e+12", "log10_rate_constant_per_s": {"rev-vdW-DF2": [-0.3, 2.0, 3.6], "r²SCAN+rVV10": [-2.0, 0.5, 2.3], "optB88-vdW": [-1.0, 1.4, 3.0], "RPBE": [-2.3, 0.3, 2.1], "range": [2.0, 1.7, 1.5], "range_without_RPBE": [1.7, 1.5, 1.3]}}, "backward": {"rev-vdW-DF2_zero_point_change_to_the_top_eV": -0.09, "rev-vdW-DF2_prefactor_over_the_top_at_300_°C_per_s": "4.4e+12", "log10_rate_constant_per_s": {"rev-vdW-DF2": [7.8, 8.7, 9.3], "r²SCAN+rVV10": [6.6, 7.7, 8.4], "optB88-vdW": [6.9, 7.9, 8.6], "RPBE": [8.0, 8.9, 9.4], "range": [1.4, 1.2, 1.0], "range_without_RPBE": [1.2, 1.0, 0.9]}}}, "in_rev-vdW-DF2": {"apart": {"Ta(CH3O)2(NH2)*": "Ta to 2 N and 4 Ta; O to 1 Ta; N to 1 Ta", "Ta(CH3OH)(CH3O)(NH)*": "Ta to 1 N and 4 Ta; O to 1 Ta; N to 2 Ta"}, "along_the_path": {"before": {"eV_against_the_top_on_the_structures_mesh": -1.09, "parting_N12–H14_Å": 1.04, "forming_O6–H14_Å": 3.18, "bonded": "Ta to 2 N and 4 Ta; O to 1 Ta; N to 2 Ta"}, "top": {"eV_against_the_top_on_the_structures_mesh": 0.0, "parting_N12–H14_Å": 1.39, "forming_O6–H14_Å": 1.17, "bonded": "Ta to 2 N and 4 Ta; O to 1 Ta; N to 2 Ta"}, "after": {"eV_against_the_top_on_the_structures_mesh": -0.07, "parting_N12–H14_Å": 1.79, "forming_O6–H14_Å": 1.01, "bonded": "Ta to 2 N and 4 Ta; O to 1 Ta; N to 2 Ta"}}, "at_the_top": {"bonds_to_the_slab_Å": {"Ta1–N(s)": [2.03, 2.04], "Ta1–Ta(s)": [2.81, 2.96, 3.19, 3.35], "O11–Ta(s)": [2.11], "N12–Ta(s)": [2.19, 2.27]}, "own_bonds_Å": {"Ta1–O6": 2.13, "C2–O6": 1.44, "Ta1–O11": 2.08, "C7–O11": 1.43, "Ta1–N12": 2.28, "Ta1–H14": 2.17, "O6–H14": 1.17}, "bader_charge_e": 0.02, "bader_charges_e": {"Ta1": 1.88, "C2": 0.48, "O6": -1.16, "C7": 0.48, "O11": -1.2, "N12": -1.44}, "work_function_eV": {"clean": 4.28, "with_it": 3.29}, "d_band_centre_of_the_bonded_atoms_when_clean_eV": 0.92, "largest_move_of_a_slab_atom_Å": 0.21, "wavenumbers_cm-1": "920i 48 68 95 102 127 140 146 170 183 192 217 272 359 368 391 427 452 618 705 862 998 1021 1127 1131 1143 1148 1260 1414 1422 1426 1435 1447 1450 1706 2924 2930 3000 3004 3024 3030 3131", "structure_Å": "Ta1 0.00 0.00 1.02; C2 -0.17 2.21 3.54; H3 0.37 2.95 2.93; H4 0.49 1.84 4.34; H5 -1.05 2.69 4.00; O6 -0.61 1.11 2.74; C7 2.72 0.81 2.64; H8 2.25 0.55 3.59; H9 2.72 1.90 2.49; H10 3.76 0.45 2.62; O11 2.00 0.17 1.57; N12 -1.97 1.10 0.70; H13 -2.75 0.46 0.96; H14 -1.40 1.40 1.93; Ta(s) -1.60 0.07 -1.29; Ta(s) 0.40 2.74 -0.87; Ta(s) 0.41 -2.54 -0.85; N(s) 0.46 0.69 -0.85; Ta(s) 2.56 0.03 -0.45; N(s) -1.10 -1.49 0.20; Ta(s) -2.79 2.74 -0.51"}}, "run_times": ["a search for a fragment's poses with the learned potential PET-MAD (110 atoms): 1,420 s on 16 vCPUs (Intel Xeon).", "a search for a step's saddles with the learned potential PET-MAD (110 atoms): 1,307 s on 16 vCPUs (Intel Xeon).", "rev-vdW-DF2 search for a saddle and its ends in our DFT code, with the learned potential PET-MAD choosing the steps, 2 runs (110 atoms): 1,733 to 4,368 s each on 16 vCPUs (Intel Xeon).", "rev-vdW-DF2 relaxation of a slab in our DFT code (96 atoms): 72 s on 16 vCPUs (AMD EPYC).", "rev-vdW-DF2 single point on a slab in our DFT code, with a search for lower electronic states, 3 runs (96 to 110 atoms): 88 to 902 s each on 16 vCPUs (AMD EPYC, Intel Xeon).", "r²SCAN+rVV10 single point on a slab in our DFT code, with a search for lower electronic states, 2 runs (96 to 110 atoms): 280 to 341 s each on 16 vCPUs (AMD EPYC).", "optB88-vdW single point on a slab in our DFT code, with a search for lower electronic states, 2 runs (96 to 110 atoms): 127 to 173 s each on 16 vCPUs (AMD EPYC, Intel Xeon).", "RPBE single point on a slab in our DFT code, with a search for lower electronic states, 2 runs (96 to 110 atoms): 103 to 372 s each on 16 vCPUs (Intel Xeon).", "searches for saddles and their ends with a learned potential, and not DFT (110 atoms): 46 s on one shared H100.", "rev-vdW-DF2 force constants of an adsorbate by finite differences in our DFT code, 3 runs (110 atoms): 747 to 2,779 s each on 16 vCPUs (AMD EPYC, Intel Xeon)."]}